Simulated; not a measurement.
{"formula": "K4U3O8(AsO4)2", "space_group": "P2_1/c", "property": "refractive index and optical absorption", "method": {"name": "r²SCAN by independent particles, moved to HSE06's gap, without excitons, local fields, phonons or spin–orbit coupling", "program": "dft", "known_error": "In our tests on 54 crystals with direct gaps over 1.2 eV, it missed the refractive index measured below the gap by 3% on average, while Abbe numbers were about a quarter too high, and absorption near the edge was often only half the measured."}, "notes": ["The onsets share the error of HSE06's gap.", "The remaining notes are on the crystal's structure and ground state.", "Where empty 5f levels set the gap, that in r²SCAN can be far narrower than a hybrid functional's, and we haven't tested it against measurement.", "With spin–orbit coupling a gap in r²SCAN is usually too narrow, so it needn't be nearer the real one than the gap without."], "caution": "Some of these results are doubtful; see the notes after them.", "values": {"refractive_index_at_long_wavelengths": 1.79, "electronic_permittivity": 3.21, "refractive_index_at_589_nm": 1.83, "refractive_index_at_589_nm_by_polarisation": {"along b": 1.81, "nearly perpendicular to the ab plane": 1.83, "at 4° from a": 1.85}, "birefringence_at_long_wavelengths": 0.054, "birefringence_at_589_nm": 0.038, "abbe_number": 26, "onset_of_direct_absorption_at_1_per_μm_eV": 4.03, "onset_above_band_gap_eV": 0.03, "onset_of_direct_absorption_at_10_per_μm_eV": 4.47, "direct_absorption_at_589_nm_per_μm": 0, "efficiency_of_an_ideal_solar_cell_0.5_μm_thick_by_direct_absorption_percent": 0.0}, "structure": {"cell": {"a": 6.822, "b": 17.425, "c": 7.128, "beta": 99.15}, "sites": [["K", "4e", 0.3301, 0.1979, 0.2257], ["K", "4e", 0.4629, 0.0516, 0.7428], ["U", "2a", 0, 0, 0], ["U", "4e", 0.0714, 0.603, 0.0172], ["As", "4e", 0.2023, 0.6811, 0.5304], ["O", "4e", 0.0214, 0.003, 0.6864], ["O", "4e", 0.0819, 0.7351, 0.0284], ["O", "4e", 0.0823, 0.6272, 0.3459], ["O", "4e", 0.1404, 0.6209, 0.7009], ["O", "4e", 0.1936, 0.126, 0.5189], ["O", "4e", 0.2548, 0.0348, 0.0444], ["O", "4e", 0.3396, 0.5856, 0.0675], ["O", "4e", 0.4458, 0.6891, 0.5445]], "relaxed_in": "r²SCAN", "starting_structure": "a measured one from the Crystallography Open Database"}, "ground_state": {"method": "r²SCAN", "program": "dft", "energy_above_hull_meV_per_atom": 0, "magnetic_order": "none"}, "notes_on_the_results": {"notes": ["Every transition is moved up by 1.73 eV, which makes the least direct gap 4.00 eV, as in HSE06. That is also its band gap.", "The transition across r²SCAN's least direct gap, at Γ, is forbidden or nearly so: its Kane energy 2|p|²/m is under 0.01 eV. No transition at that point up to 3.0 eV higher has a mean Kane energy of 1 eV.", "Some polarisation reaches 1 per μm at 4.02 eV, and at 4.57 eV all of them do, a spread of 0.55 eV. The first polarisation lies along c and the last perpendicular to the bc plane, 90° apart. In between, the strongest absorption falls back to 0.34 per μm, at 4.26 eV.", "Up to 11 eV, the mean ε₂, smoothed by 0.1 eV, has peaks of 0.43 at 4.1 eV, 3.0 at 4.8 eV and 2.8 at 9.2 eV.", "With an empty 5f shell, the real absorption can begin far under HSE06's gap. UO₃'s begins about 1 eV under it (Wei et al., Chem. Sci. 16, 6744, 2025), and uranyl salts absorb from 2.5 eV (Skrodzki et al., Sci. Rep. 8, 11629, 2018), though our HSE06 gives UO₂F₂ a gap of 5.0 eV. If p, d or f levels of uranium form a band edge, spin–orbit coupling mixes them, which can brighten a weak or forbidden transition, though not one that parity forbids, and can shrink the spread between polarisations. r²SCAN misplaces the f levels of uranium, so the transitions from or to them are unreliable.", "Spin–orbit coupling, which is left out, narrows the least direct gap by 0.38 eV, and may move the onsets by as much.", "A uranyl group also absorbs light from about 2.5 eV (Skrodzki et al., 2018, Sci. Rep. 8, 11629), by an excitation within the group, which a band gap leaves out.", "The remaining notes are on the crystal's structure and ground state.", "The ground state's band edges weren't searched for again with spin–orbit coupling, so its gap with that may be too wide."]}, "run_times": {"this_property": ["HSE06 single point with band energies (50 atoms, 12 k-points, bands at 6 k-points): 8.3 min on 32 vCPUs (AMD EPYC).", "r²SCAN single point with independent-particle optics (50 atoms, 20 k-points, 444 bands, k·p interpolation between the k-points): 1.7 min on 16 vCPUs (AMD EPYC).", "r²SCAN single point with independent-particle optics (50 atoms, 20 k-points, 1 k-point for the optics, 147 empty bands): 54 s on 16 vCPUs (AMD EPYC).", "Together these used 5.1 vCPU-hours."]}}